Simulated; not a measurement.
{"formula": "CsCeS2", "space_group": "R-3m", "property": "Bader charges", "method": {"name": "r²SCAN+rVV10, with Bader's analysis of the density", "program": "our DFT code", "known_error": "In our tests on over 100 crystals, our DFT code's and VASP's mean charges of an element differed by 0.01 e in the median, and by about 0.3 e at most, in perchlorates, where our DFT code's match a calculation with all the electrons."}, "notes": ["A Bader charge is not an oxidation state: in a salt it's usually smaller, and in an alloy it also counts how the atoms share the space.", "Our own script averages the atoms' charges, and gives any maximum of the density on a bond between two like atoms of a non-metal or metalloid to those atoms.", "The remaining notes are on the crystal's structure and ground state.", "r²SCAN leaves the 4f electron of trivalent Ce at the Fermi level, which can make an insulator a metal. A partly filled 4f shell has several states in r²SCAN, and a calculation can end in one that is up to 0.1 eV per atom above the lowest.", "Beside the open 4f shell of trivalent Ce, Eu or Yb, the gap in r²SCAN+rVV10 usually opens at the 4f levels, and was 4 to 8 times too narrow in our tests on five oxides.", "r²SCAN+rVV10 can choose the wrong magnetic order, or give one to a crystal that really has none."], "caution": "The crystal's structure or ground state is in some doubt; see the notes after the results.", "structure": {"cell": {"a": 4.258, "c": 24.072}, "sites": [["Cs", "3a", 0, 0, 0], ["Ce", "3b", 0, 0, 0.5], ["S", "6c", 0, 0, 0.2292]], "relaxed_in": "r²SCAN+rVV10", "starting_structure": "a calculated one from the Materials Project"}, "values": {"mean_charges_e": {"Cs": 0.79, "Ce": 1.89, "S": -1.34}, "mean_basin_volumes_Å3": {"Cs": 37.2, "Ce": 20.9, "S": 34.0}}, "ground_state": {"method": "r²SCAN+rVV10", "program": "our DFT code", "energy_above_hull_meV_per_atom": 0, "magnetic_order": "ferromagnetic", "kind_of_order_is_decided_in_this_method": false}, "notes_on_the_results": {"notes": ["The remaining notes are on the crystal's structure and ground state.", "The magnetic order is undecided, since the lowest states are too close to rank with confidence.", "The gap depends on the order: in r²SCAN+rVV10 and on the same k-points, another state, with opposed spins and no net moment, has a gap that is 0.05 eV wider."]}, "run_times": {"this_property": ["Our DFT code, r²SCAN+rVV10 single point with Bader charges (4 atoms, 512 k-points, spin-polarised): 45 s on 4 vCPUs (AMD EPYC)."]}}